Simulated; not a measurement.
{"formula": "KLiRhF5", "space_group": "C2/c", "property": "lattice thermal conductivity", "of": {"temperature_K": 300}, "method": {"name": "harmonic phonons by finite displacements in r²SCAN", "program": "Our DFT code for the forces and phonopy 4.13 for the interpolation, with our own scripts for the force constants and sums", "known_error": "In our tests of r²SCAN, 11 of 136 crystals with a measured structure had an imaginary mode, and in 7 crystals whose lowest mode was at 20i to 73i cm⁻¹, VASP's lay within 9 cm⁻¹ of it."}, "notes": ["Wavevectors q are in the reciprocal axes of the conventional cell. After ≡ comes the shortest equivalent one.", "The remaining notes are on the crystal's structure and ground state.", "In our tests on compounds of Rh, Ir, Pd, Pt or Au with oxygen or a halogen, the gap in r²SCAN was typically 30 to 50% narrower than HSE06's, which may itself be too wide."], "caution": "Some of these results are doubtful; see the notes after them.", "values": {"conductivity_W_per_m_K": null}, "structure": {"cell": {"a": 6.834, "b": 9.589, "c": 7.373, "beta": 112.22}, "sites": [["K", "4e", 0, 0.3444, 0.25], ["Li", "4e", 0, 0.6923, 0.25], ["Rh", "4a", 0, 0, 0], ["F", "4e", 0, 0.0752, 0.25], ["F", "8f", 0.094, 0.1905, 0.6006], ["F", "8f", 0.205, 0.431, 0.923]], "relaxed_in": "r²SCAN", "starting_structure": "a calculated one from the Alexandria database"}, "ground_state": {"method": "r²SCAN", "program": "our DFT code", "energy_above_hull_meV_per_atom": 22, "magnetic_order": "none"}, "notes_on_the_results": {"notes": ["No conductivity was calculated, since the Boltzmann equation needs every phonon to be real.", "There are imaginary modes at 4 of the 6 wavevectors that were calculated. The lowest calculated mode is 49i cm⁻¹ at the zone-boundary point q = (1, 0, 0) ≡ (0, 1, 0). It has 70% of its kinetic energy on F and 29% on K. F moves furthest. So the crystal would distort at 0 K, unless zero-point motion prevents it. Heat can make such a structure stable, which harmonic phonons can't show."]}, "run_times": {"this_property": ["Our DFT code, r²SCAN single point (16 atoms, 128 k-points): 59 s on 4 vCPUs (Intel Xeon).", "Our DFT code, r²SCAN single point, 121 runs: from 6 s (16 atoms, 128 k-points) to 69 s (32 atoms, 64 k-points) on 16 vCPUs, summing to 59 min.", "Our DFT code, r²SCAN DFPT permittivity and Born charges with their ground state (16 atoms, 84 k-points, further k-points of its own for the field's response): 57 s on 16 vCPUs (Intel Xeon).", "phonopy, phonon spectrum and thermal properties from given force constants (16 atoms): 6 s on 4 vCPUs (AMD EPYC).", "phonopy, phonon density of states from given force constants (16 atoms): 3 s on 4 vCPUs (AMD EPYC).", "Together these used 16 vCPU-hours."]}}